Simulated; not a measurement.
{"formula": "CsEu2Cl5", "space_group": "I4/mcm", "property": "refractive index and optical absorption", "method": {"name": "r²SCAN+rVV10 by independent particles, moved to HSE06's gap, without excitons, local fields, phonons or spin–orbit coupling", "program": "dft", "known_error": "We have no test on magnets, and in our tests on 54 other crystals with direct gaps over 1.2 eV, it missed the refractive index measured below the gap by 3% on average."}, "notes": ["The onsets share the error of HSE06's gap. In our tests on three rock-salt chalcogenides of divalent europium, HSE06's gap was 1 to 1.5 eV narrower than the measured one, and we have no test on its other compounds.", "Coordinates of k are in the reciprocal axes of the conventional cell.", "The remaining notes are on the crystal's structure and ground state.", "r²SCAN can make the volume of a compound of divalent Eu 5% too small.", "r²SCAN puts europium's filled 4f states too high, so the real gap may be much wider than r²SCAN's.", "r²SCAN+rVV10 can choose the wrong magnetic order, or give one to a crystal that really has none."], "caution": "Some of these results are doubtful; see the notes after them.", "structure": {"cell": {"a": 8.03, "c": 14.343}, "sites": [["Cs", "4a", 0, 0, 0.25], ["Eu", "8h", 0.1579, 0.6579, 0], ["Cl", "4c", 0, 0, 0], ["Cl", "16l", 0.146, 0.646, 0.3759]], "relaxed_in": "r²SCAN+rVV10", "starting_structure": "a calculated one, made by putting other elements into a structure from the Materials Project or the Crystallography Open Database and relaxing it with the learned potential PET-OMat"}, "values": {"refractive_index_at_long_wavelengths": 1.75, "electronic_permittivity": 3.05, "refractive_index_at_589_nm": 1.78, "refractive_index_at_589_nm_by_polarisation": {"across c": 1.81, "along c": 1.74}, "birefringence_at_long_wavelengths": 0.054, "birefringence_at_589_nm": 0.068, "abbe_number": 25, "onset_of_direct_absorption_at_1_per_μm_eV": 3.28, "onset_above_band_gap_eV": 0.01, "onset_of_direct_absorption_at_10_per_μm_eV": 3.93, "direct_absorption_at_589_nm_per_μm": 0, "efficiency_of_an_ideal_solar_cell_0.5_μm_thick_by_direct_absorption_percent": 2.3}, "ground_state": {"method": "r²SCAN+rVV10", "program": "dft", "energy_above_hull_meV_per_atom": 0, "magnetic_order": "ferromagnetic", "kind_of_order_is_decided_in_this_method": false}, "notes_on_the_results": {"notes": ["Every transition is moved up by 2.16 eV, which makes the least direct gap 3.27 eV, as in HSE06. That is also its band gap.", "The transition across r²SCAN+rVV10's least direct gap, at the zone-boundary point k = (0, 0, 1), is weak: its Kane energy 2|p|²/m is 0.18 eV, as a mean over polarisations (0.27 across c and 0.00 along c). That is summed over the 3 transitions within about 0.03 eV of the lowest. No transition at that point up to 3.0 eV higher has a mean Kane energy of 1 eV.", "Some polarisation reaches 1 per μm at 3.27 eV, and at 3.47 eV all of them do, a spread of 0.20 eV. By axis, it is first reached at 3.27 eV across c and 3.47 eV along c.", "Up to 10 eV, the mean ε₂, smoothed by 0.1 eV, has peaks of 0.89 at 3.9 eV, 0.75 at 4.7 eV and 0.71 at 5.3 eV.", "The shift exceeds the gap that it corrects, so the strength of the absorption near the edge is uncertain. Where that absorption is strong, the index is uncertain too, even at long wavelengths. In a magnet one shift for all transitions is crude, and those within an ion's own shell, which colour many such crystals, are missing. r²SCAN+rVV10 misplaces the f levels of Eu, so the transitions from or to them are unreliable.", "The remaining notes are on the crystal's structure and ground state.", "The magnetic order is undecided, since the lowest states are too close to rank with confidence."]}, "run_times": {"this_property": ["HSE06 single point with band energies (16 atoms, 16 k-points, bands at 4 k-points, spin-polarised): 66 s on 16 vCPUs (Intel Xeon).", "r²SCAN+rVV10 single point with independent-particle optics (16 atoms, 128 k-points, 222 bands, k·p interpolation between the k-points, spin-polarised): 91 s on 16 vCPUs (Intel Xeon).", "r²SCAN+rVV10 single point with independent-particle optics (16 atoms, 128 k-points, 1 k-point for the optics, 74 empty bands, spin-polarised): 47 s on 16 vCPUs (AMD EPYC).", "Together these used 54 vCPU-minutes."]}}